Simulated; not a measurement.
{"formula": "K2SiO2(NH2)2", "space_group": "P2_1/c", "property": "lattice thermal conductivity", "of": {"temperature_K": 600}, "method": {"name": "the phonons' Boltzmann equation with three-phonon, four-phonon and isotope scattering, and wave-like tunnelling between branches, on forces from r²SCAN", "program": "The DFT code, phono3py 4.13 and FourPhonon 1.3, with our own scripts for the force constants", "known_error": "In our tests near 300 K, some in PBEsol, crystals that were too anharmonic for this method or had imaginary modes came out at 0.3 to 4 times the measured value."}, "notes": ["The crystal is taken as perfectly ordered, and any mixing of its elements on one kind of site, as in a solid solution, would usually lower the conductivity, and greatly if their masses differ widely.", "An element's sites are numbered in the order in which the structure lists them.", "Wavevectors q are in the reciprocal axes of the conventional cell.", "The remaining notes are on the crystal's structure and ground state.", "The gap in r²SCAN is typically 20 to 30% too narrow, by our tests."], "caution": "Some of these results are doubtful; see the notes after them.", "values": {"conductivity_W_per_m_K": null}, "structure": {"cell": {"a": 6.621, "b": 9.942, "c": 7.582, "beta": 90.99}, "sites": [["K", "4e", 0.1523, 0.0647, 0.3403], ["K", "4e", 0.163, 0.6941, 0.5241], ["Si", "4e", 0.2885, 0.0768, 0.7543], ["O", "4e", 0.1016, 0.1661, 0.6816], ["O", "4e", 0.2803, 0.5792, 0.2001], ["N", "4e", 0.2857, 0.0951, 0.9863], ["N", "4e", 0.4734, 0.6384, 0.813], ["H", "4e", 0.246, 0.1878, 0.0327], ["H", "4e", 0.4124, 0.0687, 0.0552], ["H", "4e", 0.4449, 0.6219, 0.9432], ["H", "4e", 0.4483, 0.7378, 0.7872]], "relaxed_in": "r²SCAN", "starting_structure": "a calculated one from the Materials Project"}, "ground_state": {"method": "r²SCAN", "program": "dft", "energy_above_hull_meV_per_atom": 0, "magnetic_order": "none"}, "notes_on_the_results": {"notes": ["The conductivity isn't settled, since the calculation gives its phonons a mean width of 46.8% of their frequencies, counting none as over 100%, which is too wide for the method, whose limit is 8%. That width may be the method's error, since the crystal has stiff bonds, with phonons up to 3515 cm⁻¹, and where such bonds swing, as in a molecular ion, this method can overstate four-phonon scattering. Without four-phonon scattering, whose calculated rates are unsure once they are so high, the mean width would be 7.9%. The fitted force constants give no imaginary phonon.", "The solution itself came to 1.61 W/(m K), as a mean over directions. That and the figures below may be far off, and count as no values. In our tests, crystals that were too anharmonic mostly came out at 0.4 to 0.9 times their measured conductivities, but CuI at 4 times. The force constants were fitted to the forces in 70 randomly displaced supercells, with Born charges found by perturbation theory with r²SCAN.", "By direction, the solution came to 1.34 W/(m K) along a, 1.80 along b and 1.70 along c, and its principal values are 1.28, 1.77 and 1.80. The lowest lies 21° from a.", "The heat capacity is 2.73 MJ/(m³ K). In displacements as large as classical thermal motion's, the cubic forces are 25% of the harmonic ones. The strongest bonds set that figure, which says little of a loosely held atom. Over all the modes, most of which carry little heat, the phonons' widths are on average 46.8% of their frequencies, and would be 7.9% without four-phonon scattering. Four-phonon collisions make 57% of the scattering of those that carry the heat.", "Half of the heat is carried by phonons below 46 cm⁻¹, and nine tenths below 148, in a spectrum that reaches 3515 and whose widest gap runs from 1652 to 3348. Half is carried by free paths of over 1.3 nm, in modes that hold 0.35% of the heat capacity. Half is carried by phonons that are faster than 2.7 km/s, and half by those that live longer than 0.44 ps. These medians follow whichever modes still carry the heat, so more scattering can raise them.", "By frequency, 32% of the heat is carried below 40 cm⁻¹, and from there, in steps of 20 cm⁻¹, the shares are 30, 13, 6, 4, 3, 4, 2 and 2%, with 4% above 200. By branch, counted from the lowest at each wavevector, the first 6 carry 23, 26, 19, 3, 4 and 1%, and the other 126 together 25%.", "These are the 8 modes with the largest shares of the heat on this mesh of 75 wavevectors, each with its number of equivalent wavevectors, its frequency, speed and lifetime, and their joint share: branch 3 at q = (0, 0, 1/5), ×2, 46 cm⁻¹, 4.8 km/s, 1.2 ps, 10.4%; branch 1 at q = (0, 0, 1/5), ×2, 25 cm⁻¹, 2.8 km/s, 2.6 ps, 7.3%; branch 2 at q = (0, 1/3, 0), ×2, 34 cm⁻¹, 2.9 km/s, 1.2 ps, 5.5%; branch 2 at q = (0, 0, 1/5), ×2, 27 cm⁻¹, 3.0 km/s, 1.6 ps, 5.3%; branch 1 at q = (1/5, 0, 0), ×2, 29 cm⁻¹, 2.8 km/s, 1.2 ps, 4.2%; branch 3 at q = (0, 1/3, 0), ×2, 54 cm⁻¹, 4.2 km/s, 0.43 ps, 4.1%; branch 2 at q = (0, 1/3, 1/5), ×4, 41 cm⁻¹, 2.9 km/s, 0.56 ps, 3.7%; branch 2 at q = (1/5, 0, −1/5), ×2, 41 cm⁻¹, 3.0 km/s, 1.0 ps, 3.2%. The modes nearest Γ also stand for the longer waves that the mesh misses, so their shares, and those of the lowest frequencies, depend on the mesh. The four-phonon rates are sampled at random, so the lifetime and share of a mode that is scattered mostly that way can be far off.", "It would be 13% higher without four-phonon scattering, the same with one isotope of each element, and the same by relaxation times. Tunnelling between modes gives 94% of it, or 1.5 W/(m K), which is left out of the shares of the heat above. In grains of 100 nm, whose walls scatter every phonon, it is 1.61 W/(m K), or 100% as much. That includes 1.5 W/(m K) of tunnelling, which was calculated again with the walls' scattering added to the modes' widths. Of the heat in those grains, tunnelling aside, half is carried below 48 cm⁻¹ and nine tenths below 149, and the lowest three branches carry 66%. With tunnelling, the conductivity within such a grain is 1.34 W/(m K) along a, 1.79 along b and 1.70 along c. Tunnelling isn't calculated again for the mean values without four-phonon scattering and with one isotope of each element, but is held at 1.5 W/(m K).", "By the fitted force constants, the lowest optical mode at Γ is 70 cm⁻¹, with 47% of its kinetic energy on K (33% on K1 and 14% on K2), 27% on O (17% on O2 and 11% on O1) and 16% on N (11% on N2); and the lowest mode of the waves that double the cell, at q = (1/2, 1/2, 0), is 40 cm⁻¹, with 42% of its kinetic energy on K (32% on K1), 25% on N (16% on N1), 16% on O (14% on O2) and 12% on Si. Under 40 cm⁻¹ the fit can be off by tens of cm⁻¹, and can hide a weak instability. A mode can be low because its atoms are heavy, so these shares needn't show which atom is held most loosely.", "At 600 K its phonons are strongly damped. Heat then also shifts their frequencies, which is left out, and can change the value by a third or more. The widths and the four-phonon share may be too high, and the conductivity too low, since the crystal has stiff bonds, with phonons up to 3515 cm⁻¹, and where such bonds swing, as in a molecular ion, this method can overstate four-phonon scattering. Hydrogen's zero-point motion is large, and its effect on the force constants is left out. In our test, r²SCAN gave LiH 1.5 times its measured conductivity, and NaH 3 times a pressed pellet's.", "A separate calculation of its harmonic spectrum, by frozen waves, found no imaginary mode at its own wavevectors."]}, "run_times": {"this_property": ["Drawing of randomly displaced supercells: 6 s on 4 vCPUs (AMD EPYC).", "r²SCAN single point, 74 runs: from 7 s (132 atoms, 2 k-points) to 41 s (220 atoms, 6 k-points) on 16 vCPUs, summing to 19 min.", "r²SCAN DFPT permittivity and Born charges with their ground state (44 atoms, 24 k-points, further k-points of its own for the field's response): 28 s on 16 vCPUs (AMD EPYC).", "phono3py and FourPhonon, phonon Boltzmann transport with three-phonon scattering and randomly sampled four-phonon processes, after a fit of force constants to given forces (44 atoms, 75 three-phonon q-points): 21 min on 16 vCPUs (AMD EPYC).", "Together these used 11 vCPU-hours."]}}